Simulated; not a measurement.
{"formula": "BaGe(PO4)2", "space_group": "C2/m", "property": "lattice thermal conductivity", "of": {"temperature_K": 600}, "method": {"name": "the phonons' Boltzmann equation with three-phonon, four-phonon and isotope scattering, and wave-like tunnelling between branches, on forces from r²SCAN", "program": "The DFT code, phono3py 4.13 and FourPhonon 1.3, with our own scripts for the force constants", "known_error": "In our test of r²SCAN near 300 K on 7 crystals with such strongly damped phonons, it was typically a factor of 1.4 from the measured value, and mostly too low."}, "notes": ["The conductivity is a mean over directions, for the perfect lattice as it is at 0 K, whether or not that survives to this temperature.", "The force constants were fitted to the forces in 118 randomly displaced supercells, with Born charges found by perturbation theory with r²SCAN.", "The strongest bonds set the cubic forces' share, which says little of a loosely held atom.", "The carriers' medians are weighted by the heat that each mode carries, and that of the free path needn't be the product of the other two. These medians follow whichever modes still carry the heat, so more scattering can raise them.", "The carriers' speed along a direction is only its part that way, and the figures that name no direction are of the mean.", "Branches are counted from the lowest at each wavevector.", "The phonons' mesh has 630 wavevectors, and a listed mode's share of the heat is that of all its equivalent wavevectors together. The modes nearest Γ also stand for the longer waves that the mesh misses, so their shares, and those of the lowest frequencies, depend on the mesh. The four-phonon rates are sampled at random, so the lifetime and share of a mode that is scattered mostly that way can be far off.", "Tunnelling between branches is in the conductivity, and is left out of the shares of the heat and of the medians.", "The grains' walls are taken to scatter every phonon. The values by axis within one grain have the bulk crystal's tunnelling.", "An element's sites are numbered in the order in which the structure lists them.", "Wavevectors q are in the reciprocal axes of the conventional cell.", "The remaining notes are on the crystal's structure and ground state.", "The gap in r²SCAN is typically 20 to 30% too narrow, by our tests."], "caution": "Some of these results are doubtful; see the notes after them.", "values": {"conductivity_W_per_m_K": 1.9, "conductivity_by_axis_W_per_m_K": {"a": 1.7, "b": 2.6, "c": 1.3}, "isotopically_pure_conductivity_W_per_m_K": 1.9, "conductivity_in_100_nm_grains_W_per_m_K": 1.7, "conductivity_by_axis_within_one_100_nm_grain_W_per_m_K": {"a": 1.6, "b": 2.5, "c": 1.2}, "frequency_below_which_heat_is_carried_in_100_nm_grains_cm-1": {"50%": 122, "90%": 450}, "percent_of_heat_by_the_lowest_three_branches_in_100_nm_grains": 41, "lattice_thermal_diffusivity_mm2_per_s": 0.69, "isochoric_heat_capacity_MJ_per_m3_K": 2.74, "heat_carriers": {"median_free_path_nm": 2.3, "median_speed_km_per_s": 2.8, "median_lifetime_ps": 0.88, "percent_of_heat_capacity_that_carries_half_the_heat": 3.3}, "heat_carriers_along_the_best_direction": {"median_speed_km_per_s": 2.5, "median_lifetime_ps": 0.62, "percent_of_heat_capacity_that_carries_half_the_heat": 2.8}, "heat_carriers_along_the_worst_direction": {"median_speed_km_per_s": 2.3, "median_lifetime_ps": 2.3, "percent_of_heat_capacity_that_carries_half_the_heat": 0.38}, "frequency_below_which_heat_is_carried_cm-1": {"50%": 102, "90%": 430}, "percent_of_heat_by_frequency_cm-1": {"0 to 100": 49, "100 to 200": 19, "200 to 300": 13, "300 to 400": 7, "400 to 500": 4, "500 to 600": 2, "600 to 700": 1, "over 700": 5}, "percent_of_heat_by_branch": {"1": 11, "2": 20, "3": 16, "4": 6, "5": 5, "6": 4, "7 to 36": 39}, "modes_that_carry_the_most_heat": [{"branch": 2, "at": "q = (0, 1/9, 0)", "equivalent_wavevectors": 2, "frequency_cm-1": 27, "speed_km_per_s": 3.6, "lifetime_ps": 20, "percent_of_heat": 2.9}, {"branch": 3, "at": "q = (1/5, 0, 0)", "equivalent_wavevectors": 2, "frequency_cm-1": 45, "speed_km_per_s": 5.1, "lifetime_ps": 7.6, "percent_of_heat": 2.5}, {"branch": 3, "at": "q = (0, 0, 1/7)", "equivalent_wavevectors": 2, "frequency_cm-1": 36, "speed_km_per_s": 5.8, "lifetime_ps": 8.8, "percent_of_heat": 2.5}, {"branch": 3, "at": "q = (0, 1/9, 0)", "equivalent_wavevectors": 2, "frequency_cm-1": 54, "speed_km_per_s": 6.1, "lifetime_ps": 5.3, "percent_of_heat": 2.1}, {"branch": 2, "at": "q = (0, 1/9, 1/7)", "equivalent_wavevectors": 4, "frequency_cm-1": 36, "speed_km_per_s": 3.4, "lifetime_ps": 9.9, "percent_of_heat": 2.0}, {"branch": 2, "at": "q = (1/5, 0, 0)", "equivalent_wavevectors": 2, "frequency_cm-1": 30, "speed_km_per_s": 3.2, "lifetime_ps": 13, "percent_of_heat": 1.7}, {"branch": 1, "at": "q = (1/5, 0, −1/7)", "equivalent_wavevectors": 2, "frequency_cm-1": 33, "speed_km_per_s": 3.1, "lifetime_ps": 14, "percent_of_heat": 1.4}, {"branch": 3, "at": "q = (1/5, 1/9, 0)", "equivalent_wavevectors": 4, "frequency_cm-1": 67, "speed_km_per_s": 4.4, "lifetime_ps": 3.5, "percent_of_heat": 1.3}], "heat_capacity_weighted_anharmonic_linewidth_percent_of_frequency": 4.6, "cubic_forces_at_classical_thermal_displacements_percent_of_harmonic": 18, "four_phonon_percent_of_heat_carrying_phonons_scattering": 26, "tunnelling_percent_of_conductivity": 23}, "structure": {"cell": {"a": 7.978, "b": 5.091, "c": 7.735, "beta": 95.07}, "sites": [["Ba", "2a", 0, 0, 0], ["Ge", "2c", 0, 0, 0.5], ["P", "4i", 0.3694, 0, 0.696], ["O", "4i", 0.2291, 0, 0.5493], ["O", "4i", 0.3174, 0, 0.8794], ["O", "8j", 0.0189, 0.253, 0.3244]], "relaxed_in": "r²SCAN", "starting_structure": "a measured one from the Crystallography Open Database"}, "ground_state": {"method": "r²SCAN", "program": "dft", "energy_above_hull_meV_per_atom": 0, "magnetic_order": "none"}, "notes_on_the_results": {"notes": ["The conductivity would be 36% higher without four-phonon scattering, and unchanged in the relaxation-time approximation.", "Our own correction for the longest sound waves, which phono3py's mesh samples poorly, gives 8% of the conductivity.", "Tunnelling isn't calculated again for the mean values without four-phonon scattering, with one isotope of each element and in grains, but is held at 0.43 W/(m K).", "By the fitted force constants, the lowest optical mode at Γ is 78 cm⁻¹, moving the atoms mostly along a, with 64% of its kinetic energy on Ba, 15% on O and 13% on Ge; and the lowest mode of the waves that double the cell, at q = (1, 0, 1/2), is 36 cm⁻¹, moving the atoms mostly along b, with 67% of its kinetic energy on Ba and 31% on O (26% on O3). Under 40 cm⁻¹ the fit can be off by tens of cm⁻¹, and can hide a weak instability.", "At 600 K its phonons are strongly damped. Heat then also shifts their frequencies, which is left out, and can change the value by a third or more.", "A separate calculation of its harmonic spectrum, by frozen waves, found no imaginary mode at its own wavevectors."]}, "run_times": {"this_property": ["Drawing of randomly displaced supercells: 2 s on 4 vCPUs (AMD EPYC).", "r²SCAN single point, 74 runs: from 10 s (36 atoms, 6 k-points) to 29 s (48 atoms, 2×2×2 k-mesh) on 4 vCPUs (AMD EPYC), summing to 21 min.", "r²SCAN single point, 48 runs: from 7 s to 15 s (both of those: 60 atoms, 2×2×2 k-mesh) on 16 vCPUs (AMD EPYC), summing to 8.0 min.", "r²SCAN DFPT permittivity and Born charges with their ground state (12 atoms, 64 k-points, further k-points of its own for the field's response): 10 s on 16 vCPUs (AMD EPYC).", "phono3py and FourPhonon, phonon Boltzmann transport with three-phonon scattering and randomly sampled four-phonon processes, after a fit of force constants to given forces (12 atoms, 630 three-phonon q-points): 5.8 min on 16 vCPUs (Intel Xeon).", "Together these used 5.2 vCPU-hours."]}}